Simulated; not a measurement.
{"formula": "InTiS2", "space_group": "C2/m", "property": "orbital make-up of the electronic states", "method": {"name": "r²SCAN, with Löwdin's projections of the states", "program": "our DFT code", "known_error": "In our tests on 61 crystals, our DFT code and VASP agreed within 0.05 eV on a centre and 1 point on a share nine times in ten, but another choice of orbitals often changes a share by 10 to 60% of itself, and typically moves a centre by 0.1 eV, or by 0.3 for an early metal's d and 0.7 for a metal's p."}, "notes": ["Our DFT code projects the states on free atoms' orbitals, made orthogonal by Löwdin's method, and our own script averages over energy, so counts and shares are approximate.", "A shell's centre is the mean energy of the middle 80% of its filled states, over all its element's atoms, and its marks are the means around their 10% and 90% points. Its count includes its share of the bonds, so a formally empty shell has one too.", "Energies are from the Fermi level, and states are counted down to −17 eV. A shell may have gaps between its marks, so its centre is a mean and needn't be a level. Weight in a distant band can pull a mark far out, and the centre too.", "Densities of states are of both spins, and are converged to about 5%, except beside narrow peaks and in dips. Those at the Fermi level are averaged over about 0.1 eV, so beside a steep edge they take in its tail.", "The rest of the states lies in shells that aren't named, such as most elements' outer s, or in no orbital, as between the atoms. Most metals' empty p shells aren't projected on, so their neighbours' counts and shares take in part of that weight.", "These states are calculated without spin–orbit coupling, which would split In 5p."], "caution": "The crystal's structure or ground state is in some doubt; see the notes after the results.", "values": {"filled_shells": {"In 5s": {"electrons_per_atom": 1.5, "centre_eV": -4.27, "lower_mark_eV": -7.3, "upper_mark_eV": -1.7}, "In 5p": {"electrons_per_atom": 1.3, "centre_eV": null, "lower_mark_eV": null, "upper_mark_eV": -0.3}, "Ti 3d": {"electrons_per_atom": 2.7, "centre_eV": -3.5, "lower_mark_eV": null, "upper_mark_eV": -0.4}, "S 3p": {"electrons_per_atom": 4.6, "centre_eV": -3.91, "lower_mark_eV": -5.8, "upper_mark_eV": -2.1}}, "states_at_the_fermi_level_per_eV_per_atom": 0.51, "mean_states_per_eV_per_atom_in_ranges_from_the_fermi_level": {"−1.5 to 0 eV": 0.2, "−0.3 to 0 eV": 0.44, "0 to 0.3 eV": 0.7, "0 to 1.5 eV": 0.83}, "shares_at_the_fermi_level_percent": {"Ti 3d": 61, "In 5p": 19, "S 3p": 10, "In 5s": 5, "the rest": 5}, "states_at_the_fermi_level_per_eV_per_atom_of_its_element": {"In 5s": 0.095, "In 5p": 0.39, "Ti 3d": 1.25, "S 3p": 0.11}}, "structure": {"cell": {"a": 5.887, "b": 3.416, "c": 8.436, "beta": 101.93}, "sites": [["In", "2a", 0, 0, 0], ["Ti", "2c", 0, 0, 0.5], ["S", "4i", 0.3847, 0, 0.6742]], "relaxed_in": "r²SCAN", "starting_structure": "a calculated one from the Alexandria database"}, "ground_state": {"method": "r²SCAN", "program": "our DFT code", "energy_above_hull_meV_per_atom": 43, "magnetic_order": "none"}, "notes_on_the_results": {"notes": ["Part of In 5p lies far down, among the s bands, which pull its lower mark down to −11.1 eV, and can pull its centre too, which comes out at −4.14 eV, so neither is given as a value.", "Part of Ti 3d lies far down, among the s bands, which pull its lower mark down to −8.4 eV, so that isn't given as a value.", "Within 1.5 eV of the Fermi level the density of states, per eV and atom and averaged over about 0.1 eV, is highest (1.45) at +1.30 eV. Within 1.5 eV of the Fermi level it is lowest (0.094) at −0.90 eV.", "The remaining notes are on the crystal's structure and ground state.", "Another structure of this formula, one from Alexandria in space group R-3m, lies 24 meV per atom below the crystal."]}, "run_times": {"this_property": ["Our DFT code, r²SCAN single point with density of states (4 atoms, 720 k-points, 3,872-point k-mesh for the density of states): 26 s on 16 vCPUs (Intel Xeon)."]}}